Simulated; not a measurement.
{"formula": "Ni3PtO2(BO3)2", "space_group": "C2/m", "property": "Bader charges", "method": {"name": "r²SCAN+U (U = 2.4 eV on Ni), with Bader's analysis of the density", "program": "our DFT code", "known_error": "In our tests on over 100 crystals, our DFT code's and VASP's mean charges of an element differed by 0.01 e in the median, and by about 0.3 e at most, in perchlorates, where our DFT code's match a calculation with all the electrons."}, "notes": ["Sites are numbered by element in the order of the structure's list, and are given only where an element's atoms differ by 0.05 e or more.", "A Bader charge is not an oxidation state: in a salt it's usually smaller, and in an alloy it also counts how the atoms share the space.", "Our own script averages the atoms' charges, and gives any maximum of the density on a bond between two like atoms of a non-metal or metalloid to those atoms.", "The values leave out spin–orbit coupling.", "The remaining notes are on the crystal's structure and ground state.", "In our tests on oxides of divalent Mn or Ni, the gap in r²SCAN with a U was mostly too narrow, by up to 1.8 eV.", "r²SCAN+U can choose the wrong magnetic order, or give one to a crystal that really has none."], "structure": {"cell": {"a": 16.596, "b": 3.111, "c": 5.221, "beta": 90.97}, "sites": [["Ni", "2a", 0, 0, 0], ["Ni", "4i", 0.1834, 0, 0.344], ["Pt", "2d", 0, 0.5, 0.5], ["B", "4i", 0.3488, 0, 0.1494], ["O", "4i", 0.0589, 0, 0.3418], ["O", "4i", 0.3074, 0, 0.373], ["O", "4i", 0.3203, 0, 0.9087], ["O", "4i", 0.4359, 0, 0.1693]], "relaxed_in": "r²SCAN+U (U = 2.4 eV on Ni)", "starting_structure": "a guess, made by putting other elements into another crystal's structure, and relaxing or resizing it with learned potentials"}, "values": {"mean_charges_e": {"Ni": 1.38, "Pt": 1.6, "B": 2.41, "O": -1.32}, "charges_of_unlike_sites_e": {"Ni1": 1.35, "Ni2": 1.4, "O1": -0.98, "O2": -1.5, "O3": -1.49, "O4": -1.31}, "mean_basin_volumes_Å3": {"Ni": 8.8, "Pt": 12.3, "B": 1.6, "O": 11.6}}, "ground_state": {"method": "r²SCAN+U", "program": "our DFT code", "energy_above_hull_meV_per_atom": 0, "magnetic_order": "antiferromagnetic"}, "run_times": {"this_property": ["Our DFT code, r²SCAN+U single point with Bader charges (28 atoms, 144 k-points, spin-polarised): 64 s on 16 vCPUs (AMD EPYC)."]}}